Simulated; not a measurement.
{"material": "amorphous SiO₂/largely crystalline HfO₂ with an oxide layer of 50% Dy and 50% Mg", "family": "dipole layers between amorphous silica and largely crystalline hafnia", "design": {"dopant": "Mg", "codopant": "Dy", "share": 50}, "added_cations_1e14_per_cm2": {"Dy": 3.63, "Mg": 3.63}, "method": "Learned potentials made this structure. NEP89 quenched the two films, and PET-MAD relaxed them, and then, with every mass set to 25 u, melted the middle of the stack at 5000 K, held it at 3200 K for 4.5 ps, cooled it to 1400 K in 9 ps and then to 100 K, and relaxed it. r²SCAN in our DFT code at 500 eV (PAW, Γ point, dipole correction) then relaxed it for up to 12 steps, towards 0.12 eV/Å. Atoms tagged 0 stayed where the potentials put them, and those tagged 2 moved as one body. The undoped stacks' and crystalline oxides' values were calculated beforehand in our DFT code, with the same PAW files. A threshold shift is the vacuum step of a blank, which is the same stack with a layer of HfO₂, less this stack's. The learned potential is poor for open 4f shells, so it melted Y in place of Dy, and only the DFT relaxation tells the two apart. There Dy is trivalent, with its 4f electrons held in the core, so their levels are left out of the gap.", "check_against_measurements": "This method missed its check: for six elements, differences between mean shifts were 0.32 V off, where 0.25 was allowed and predicting no change gives 0.44. That supports a large change's direction, and not its size. The other quantities are unchecked. Measured with Dy alone, in other stacks: about −0.25 V from a 1 nm cap, of which an unknown share reached the interface (Van Elshocht et al., Journal of Vacuum Science and Technology B 27, 209, 2009).", "limits": "There is no silicon channel, gate metal or fixed charge, and the layer was put at the interface by hand. The potentials have no explicit long-range electrostatics. PET-MAD's energies favour large dipoles more than r²SCAN's do, so it probably exaggerates differences between layers. The slab's free faces can set its gap. The melt's height is fixed by an assumed volume for each oxide, which the added thickness mostly repeats.", "note": "This is one small glass. Its step scatters from glass to glass by 0.6 to 1.2 V, depending on the layer, so only the mean of many is a prediction. A state's shares are as our DFT code divides it among the atoms, and another division would give other shares.", "caution": "Some of these results are doubtful; see the notes after them.", "zero_of_the_shifts": "The blank only adds HfO₂ to HfO₂, which should shift nothing, yet its vacuum step lies 0.26 ± 0.05 V from that of the stack with no layer, for an unknown cause. So the zero of these shifts is unsure by about that much, and those from the blank were mostly more negative than the measured ones.", "threshold_shift_of_all_cells_V": {"mean": -0.388, "standard_error": 0.078, "cells": 128, "mean_from_the_stack_with_no_layer": -0.124}, "r2SCAN": {"vacuum_step_hafnia_less_silica_eV": -0.84, "slab_gap_eV": 3.834, "highest_filled_state_shares": {"O": 0.93, "Si": 0.0, "Hf": 0.05, "Dy": 0.0, "Mg": 0.02}, "lowest_empty_state_shares": {"O": 0.54, "Si": 0.07, "Hf": 0.01, "Dy": 0.35, "Mg": 0.02}, "threshold_shift_V": -1.084, "largest_force_left_eV_per_angstrom": 0.074, "dopants": {"Dy": {"effective_coordination_number": 4.15, "oxygen_bond_angstrom": 2.188, "share_of_its_oxygens_on_Si": 0.65, "share_of_its_oxygens_on_Hf": 0.41}, "Mg": {"effective_coordination_number": 3.91, "oxygen_bond_angstrom": 1.991, "share_of_its_oxygens_on_Si": 0.6, "share_of_its_oxygens_on_Hf": 0.47}}, "Si_O_Si_bridges": 41, "oxygens_on_one_Si": 15, "O_O_bonds": 0}, "structure_from_the_learned_potentials": {"cell_angstrom": [10.5, 10.5, 29.0], "elements": "O O O O O Si O Si O O O O Si O Si O Si O Si O O O O Si O Si Si Si O Si O O O Si O Si Si O Si Si O O Si O O Si O Si O O O O O O O Si Si O O O O Si O O O O O O Si O O Si O O O O Hf O Hf Hf Hf Hf O O O O O O O Hf O O O O O O Hf O Hf Hf O O O O O O Hf O O O O Hf O Hf O O O Hf O Hf O O O O Hf O O O O O Hf Hf Hf O O Hf Hf O O Hf O Hf Hf Hf O O O O O Dy O O Mg Mg Dy Dy Mg Mg O O O Dy", "tags": "111010001010100110011111111010010001111111010010001100111010000001000010112111222221212221211121221211112122112121212222221122122212111112112112111111111111111111", "positions_angstrom": [[4.671, 1.686, 10.413], [2.32, 7.726, 10.097], [6.236, 8.597, 12.766], [7.817, 4.798, 8.172], [8.712, 7.07, 12.512], [1.522, 1.25, 6.421], [5.402, 3.393, 7.915], [4.64, 0.647, 6.552], [4.595, 0.088, 12.643], [2.52, 8.545, 5.601], [4.364, 4.532, 9.957], [1.077, 5.396, 6.902], [4.491, 0.332, 9.632], [9.558, 6.74, 8.133], [8.636, 4.002, 7.016], [9.499, 1.135, 9.783], [2.314, 7.516, 11.721], [3.071, 0.876, 6.307], [10.462, 2.067, 8.775], [3.761, 8.099, 12.189], [2.098, 10.362, 14.134], [7.487, 6.476, 10.116], [5.718, 1.929, 16.305], [8.975, 3.825, 12.969], [10.273, 4.837, 12.998], [0.892, 9.93, 13.142], [4.961, 9.164, 11.932], [1.106, 8.886, 6.319], [6.659, 0.308, 14.158], [4.436, 5.568, 5.92], [0.708, 10.421, 5.858], [0.665, 2.722, 10.145], [4.964, 9.688, 5.919], [10.241, 6.297, 6.714], [1.336, 2.779, 5.816], [5.515, 1.238, 13.357], [6.437, 9.128, 14.306], [9.36, 2.417, 12.238], [4.273, 2.632, 15.895], [10.342, 1.708, 11.148], [2.049, 6.014, 12.306], [9.58, 5.397, 10.352], [2.011, 4.146, 6.448], [0.673, 0.569, 11.97], [1.316, 8.785, 7.945], [4.153, 4.334, 8.4], [1.924, 3.278, 12.89], [5.995, 3.208, 6.391], [0.04, 7.7, 5.936], [4.352, 5.691, 7.541], [4.37, 1.917, 14.3], [8.452, 3.772, 14.458], [7.597, 3.036, 6.285], [9.241, 5.176, 6.047], [2.97, 10.232, 9.486], [1.425, 4.742, 13.2], [8.424, 6.004, 11.41], [9.753, 3.099, 7.757], [6.264, 2.374, 12.558], [5.626, 4.54, 5.526], [3.855, 8.33, 7.84], [4.02, 8.399, 6.21], [4.667, 7.1, 5.474], [5.421, 1.825, 5.787], [1.115, 1.322, 7.966], [5.253, 9.554, 10.381], [2.792, 3.655, 7.801], [5.012, 0.698, 8.137], [2.661, 8.774, 8.862], [3.067, 4.83, 5.406], [5.154, 8.798, 15.191], [8.626, 5.834, 9.102], [2.262, 0.459, 19.882], [1.622, 5.045, 14.816], [2.232, 2.112, 23.592], [9.275, 3.141, 19.607], [3.962, 9.551, 19.484], [5.75, 8.372, 19.768], [7.482, 8.51, 23.165], [2.23, 5.923, 22.07], [0.481, 8.511, 23.168], [0.482, 3.259, 23.168], [7.482, 7.036, 21.777], [9.283, 0.391, 19.888], [0.481, 9.761, 21.583], [4.712, 4.183, 15.572], [0.482, 1.788, 21.778], [5.732, 7.364, 23.592], [0.482, 4.511, 21.585], [5.724, 6.934, 18.337], [9.229, 9.804, 23.539], [5.716, 3.147, 19.747], [0.456, 3.024, 17.652], [0.552, 0.426, 17.898], [9.23, 2.112, 23.591], [9.178, 5.672, 19.738], [3.982, 8.509, 23.169], [7.48, 1.787, 21.777], [5.793, 1.623, 18.349], [5.731, 5.923, 22.07], [2.283, 5.665, 19.92], [3.82, 0.266, 17.793], [2.212, 3.133, 19.579], [7.847, 8.743, 14.966], [2.231, 7.363, 23.594], [9.272, 8.375, 19.663], [5.73, 0.674, 22.067], [9.231, 7.362, 23.593], [5.601, 0.385, 19.942], [2.226, 8.42, 19.667], [3.979, 4.509, 21.586], [0.463, 9.563, 19.443], [7.481, 9.76, 21.582], [2.224, 7.005, 18.201], [3.979, 9.759, 21.584], [1.158, 8.441, 12.475], [2.229, 9.804, 23.542], [2.23, 0.674, 22.068], [0.482, 7.037, 21.779], [9.231, 0.675, 22.066], [5.731, 2.114, 23.592], [5.73, 4.555, 23.544], [0.451, 8.144, 17.862], [7.104, 5.343, 17.742], [7.481, 3.259, 23.168], [3.981, 1.787, 21.779], [0.664, 5.586, 17.925], [3.981, 7.036, 21.781], [7.479, 4.51, 21.585], [2.228, 4.554, 23.545], [7.486, 4.254, 19.472], [9.231, 5.924, 22.069], [7.543, 9.42, 19.486], [5.697, 5.678, 19.924], [7.431, 0.308, 18.071], [2.184, 1.725, 18.089], [3.962, 4.288, 19.437], [9.231, 4.553, 23.541], [9.412, 6.233, 16.109], [9.263, 1.624, 18.053], [5.732, 9.805, 23.541], [0.484, 4.246, 19.443], [9.306, 6.932, 18.062], [3.981, 3.259, 23.169], [2.689, 2.108, 16.002], [7.483, 7.916, 17.942], [4.088, 8.178, 17.919], [7.465, 2.83, 17.999], [8.895, 1.644, 16.139], [9.565, 7.54, 14.352], [7.814, 4.58, 12.013], [2.479, 7.324, 16.148], [2.443, 1.798, 13.951], [0.229, 4.679, 16.192], [3.298, 9.314, 15.946], [7.066, 3.72, 16.038], [8.586, 0.214, 14.944], [3.317, 5.572, 15.754], [4.053, 2.87, 17.861], [3.936, 5.643, 17.859], [10.06, 9.739, 14.034], [5.943, 3.301, 10.662]]}, "structure_after_r2SCAN": {"cell_angstrom": [10.5, 10.5, 29.0], "elements": "O O O O O Si O Si O O O O Si O Si O Si O Si O O O O Si O Si Si Si O Si O O O Si O Si Si O Si Si O O Si O O Si O Si O O O O O O O Si Si O O O O Si O O O O O O Si O O Si O O O O Hf O Hf Hf Hf Hf O O O O O O O Hf O O O O O O Hf O Hf Hf O O O O O O Hf O O O O Hf O Hf O O O Hf O Hf O O O O Hf O O O O O Hf Hf Hf O O Hf Hf O O Hf O Hf Hf Hf O O O O O Dy O O Mg Mg Dy Dy Mg Mg O O O Dy", "tags": "111010001010100110011111111010010001111111010010001100111010000001000010112111222221212221211121221211112122112121212222221122122212111112112112111111111111111111", "positions_angstrom": [[4.707, 1.692, 10.436], [2.351, 7.721, 10.06], [6.314, 8.624, 12.76], [7.817, 4.798, 8.172], [8.75, 7.239, 12.377], [1.522, 1.25, 6.421], [5.402, 3.393, 7.915], [4.64, 0.647, 6.552], [4.638, 0.078, 12.696], [2.52, 8.545, 5.601], [4.351, 4.533, 9.96], [1.077, 5.396, 6.902], [4.52, 0.342, 9.637], [9.558, 6.74, 8.133], [8.636, 4.002, 7.016], [9.497, 1.214, 9.827], [2.389, 7.621, 11.672], [3.071, 0.876, 6.307], [10.462, 2.067, 8.775], [3.851, 8.137, 12.141], [2.112, 10.56, 14.037], [7.479, 6.505, 10.085], [5.756, 2.524, 15.957], [9.028, 3.983, 12.991], [10.267, 5.048, 12.853], [0.953, 10.091, 13.027], [5.056, 9.204, 11.926], [1.106, 8.886, 6.319], [6.565, 0.283, 14.301], [4.436, 5.568, 5.92], [0.708, 10.421, 5.858], [0.682, 2.821, 10.078], [4.964, 9.688, 5.919], [10.241, 6.297, 6.714], [1.336, 2.779, 5.816], [5.499, 1.261, 13.451], [6.541, 9.074, 14.323], [9.404, 2.583, 12.238], [4.195, 3.064, 15.652], [10.369, 1.871, 11.134], [2.097, 6.14, 12.222], [9.542, 5.374, 10.358], [2.011, 4.146, 6.448], [0.769, 0.756, 11.891], [1.316, 8.785, 7.945], [4.153, 4.334, 8.4], [1.878, 3.465, 12.776], [5.995, 3.208, 6.391], [0.04, 7.7, 5.936], [4.352, 5.691, 7.541], [4.252, 1.942, 14.256], [8.666, 4.002, 14.534], [7.597, 3.036, 6.285], [9.241, 5.176, 6.047], [3.007, 10.216, 9.515], [1.403, 4.928, 13.095], [8.414, 6.081, 11.393], [9.753, 3.099, 7.757], [6.284, 2.388, 12.661], [5.626, 4.54, 5.526], [3.855, 8.33, 7.84], [4.02, 8.399, 6.21], [4.667, 7.1, 5.474], [5.421, 1.825, 5.787], [1.115, 1.322, 7.966], [5.342, 9.606, 10.383], [2.792, 3.655, 7.801], [5.012, 0.698, 8.137], [2.661, 8.774, 8.862], [3.067, 4.83, 5.406], [5.349, 8.546, 15.262], [8.626, 5.834, 9.102], [2.268, 0.979, 19.55], [1.506, 5.355, 14.672], [2.172, 2.649, 23.231], [9.201, 3.65, 19.33], [3.889, 10.084, 19.137], [5.673, 8.908, 19.385], [7.421, 9.046, 22.804], [2.17, 6.46, 21.709], [0.421, 9.048, 22.807], [0.421, 3.796, 22.806], [7.421, 7.573, 21.416], [9.213, 0.877, 19.527], [0.42, 10.298, 21.222], [4.57, 4.58, 15.107], [0.422, 2.325, 21.416], [5.672, 7.901, 23.23], [0.422, 5.048, 21.224], [5.639, 7.47, 17.946], [9.169, 10.34, 23.177], [5.715, 3.667, 19.35], [0.354, 3.448, 17.367], [0.57, 0.869, 17.63], [9.17, 2.649, 23.23], [9.096, 6.182, 19.386], [3.922, 9.046, 22.807], [7.42, 2.324, 21.416], [5.826, 2.143, 17.977], [5.67, 6.46, 21.708], [2.248, 6.179, 19.565], [3.794, 0.731, 17.379], [2.184, 3.648, 19.196], [8.024, 8.798, 14.827], [2.17, 7.9, 23.232], [9.213, 8.856, 19.342], [5.67, 1.211, 21.706], [9.171, 7.899, 23.232], [5.526, 0.93, 19.578], [2.136, 8.92, 19.326], [3.919, 5.046, 21.225], [0.396, 10.016, 19.118], [7.42, 10.297, 21.22], [2.115, 7.48, 17.867], [3.919, 10.296, 21.223], [1.265, 8.598, 12.388], [2.168, 10.341, 23.18], [2.17, 1.211, 21.707], [0.421, 7.574, 21.417], [9.171, 1.212, 21.705], [5.671, 2.65, 23.231], [5.67, 5.092, 23.182], [0.355, 8.595, 17.496], [6.94, 5.854, 17.397], [7.421, 3.796, 22.807], [3.921, 2.324, 21.417], [0.594, 6.027, 17.6], [3.92, 7.573, 21.42], [7.418, 5.047, 21.223], [2.168, 5.091, 23.183], [7.459, 4.754, 19.111], [9.171, 6.46, 21.707], [7.485, 9.906, 19.147], [5.602, 6.222, 19.557], [7.365, 0.789, 17.719], [2.124, 2.188, 17.759], [3.924, 4.806, 19.078], [9.17, 5.09, 23.18], [9.266, 6.481, 15.863], [9.235, 2.038, 17.692], [5.671, 10.342, 23.179], [0.418, 4.712, 19.124], [9.231, 7.397, 17.724], [3.921, 3.796, 22.808], [2.558, 2.674, 15.738], [7.433, 8.406, 17.63], [3.942, 8.646, 17.629], [7.528, 3.371, 17.535], [9.166, 1.674, 15.838], [9.799, 7.66, 14.13], [7.785, 4.709, 12.114], [2.395, 7.774, 15.781], [2.329, 2.006, 13.861], [0.033, 4.896, 15.94], [3.48, 9.612, 15.634], [6.889, 4.431, 15.702], [8.635, 0.25, 14.799], [3.223, 5.986, 15.475], [4.056, 3.347, 17.481], [3.852, 6.104, 17.468], [10.088, 9.864, 13.819], [5.898, 3.341, 10.765]]}, "notes_on_the_results": {"known_limit": "Where our DFT code holds a lanthanide's 4f shell in the core, it uses pslibrary's PAW files with an added f projector. That projector was set by agreement with VASP, so a repeat in VASP isn't wholly independent. "}, "run_times": ["melt and quench of 2 cells with the learned potential PET-MAD, 64 runs (162 atoms): 2,444 to 7,464 s each on 4 vCPUs (AMD EPYC, Intel Xeon).", "r²SCAN relaxation in our DFT code, 128 runs (162 atoms): 111 to 1,557 s each on 16 vCPUs (AMD EPYC, Intel Xeon).", "HSE06 single point in our DFT code, 4 runs (162 atoms): 434 to 1,188 s each on 16 vCPUs (AMD EPYC, Intel Xeon)."]}